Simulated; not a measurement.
{"material": "amorphous Zn₆₁In₁₇Ga₁₃Mg₉ oxide", "family": "amorphous oxide semiconductors", "design": {"base": "Zn", "second": "Ga", "second_percent": 13, "third": "Mg", "third_percent": 9, "fourth": "In", "fourth_percent": 17}, "nominal_atomic_percent": {"Ga": 6.05, "In": 7.91, "Mg": 4.19, "O": 53.49, "Zn": 28.37}, "method": "One cell of this glass, which learned potentials quenched from the melt and DFT then relaxed. One cell's values scatter about the glass's. Springs kept the hot anions from pairing. So fast a quench leaves more disorder than a real glass has, and the composition may really crystallise or unmix. VASP then calculated the cells in r²SCAN+rVV10 at one k-point, without spin. A cell counts as relaxed if no force is over 0.15 eV/Å. A learned potential proposes how the ions follow a strain or a field, and directions in which it slides are pinned. That can leave one cell's modulus a fifth too high. The moduli are Voigt's averages, an upper bound. Neighbours are counted within 1.32 times the cation's usual distance to its three nearest anions, and their means are over the cations. The mean bond length averages each kind of bond's median. The formation energy is from the elements' crystals and molecules, whose runs had their own cutoff and k-meshes, with no correction. The electrons' responses are plain r²SCAN's. ε∞ is from our DFT code, by perturbation theory on a 3×3×3 mesh, with the cells as VASP had relaxed them. The ions' part of κ is VASP's, with Born charges from a finite field at one k-point. The spectrum is VASP's, of independent electrons on a 3×3×3 mesh, with the empty bands raised by HSE06's shift. Tauc's line is fitted where α is 30,000 to 200,000 per cm, and no gap is given where it ends well below the cells' lowest transitions. The index is at 633 nm, from our DFT code's ε∞, with that spectrum's dispersion.", "check_against_measurements": {"summary": "Against measurements on dense films and bulk glasses of oxides and oxynitrides, this method's mean error, and its root-mean-square error in a change, were: density 1% low and 5% (45 cases); Young's modulus 18% low and 21% (29 cases); index 1% high and 3% (34 cases); dielectric constant κ 3% low and 37% (76 cases); Tauc gap 13% low and 23% (31 cases, and 1 with no value). Over amorphous materials of all sorts, they were 1% high and 2% for 50 bond lengths, and 1% high and 13% for 53 coordination numbers. No formation energy or thermal conductivity was compared. Those cases had ε∞ from VASP's finite field at one k-point, so the index and κ with our DFT code's ε∞ haven't been compared with measurements.", "properties": {"density": {"bar": "met", "least_change_taken_as_resolved": "12%"}, "Young's modulus": {"bar": "missed, with an error in a change of 21% (23% among films), against a bar of 11% and 64% for predicting no change", "least_change_taken_as_resolved": "26%"}, "refractive index": {"bar": "missed, with an error in a change of 4.1% among films, against a bar of 3.5% and 19% for predicting no change", "least_change_taken_as_resolved": "7%"}, "dielectric constant κ": {"bar": "missed, with an error in a change of 37% (45% among films), against a bar of 15% and 90% for predicting no change", "least_change_taken_as_resolved": "57%"}, "mean bond length": {"bar": "missed, with an error in a change of 2.7% among films, against a bar of 2% and 22% for predicting no change", "least_change_taken_as_resolved": "4%"}, "mean coordination number": {"bar": "missed, with an error in a change of 13% (15% among films), against a bar of 10% and 69% for predicting no change", "least_change_taken_as_resolved": "17%"}}}, "atoms_in_the_cell": {"Ga": 6, "In": 8, "Mg": 4, "O": 53, "Zn": 28}, "density_g_per_cm3": 5.298, "youngs_modulus_gpa": 83.0, "mean_coordination": 4.348, "mean_bond_length_angstrom": 1.993, "formation_energy_ev_per_atom": -1.725, "static_dielectric_constant": 12.239, "refractive_index": 2.063, "bulk_modulus_gpa": 102.716, "shear_modulus_gpa": 30.396, "electronic_dielectric_constant": 3.988, "hse06_gap_between_levels_at_gamma_ev": 2.359, "failures": [], "structure_from_the_learned_potential": {"cubic_cell_side_angstrom": 10.899, "positions_angstrom": {"Ga": [[4.605, 4.364, 5.551], [6.687, 2.06, 1.943], [6.3, 1.972, 9.838], [9.343, 5.831, 6.51], [10.319, 9.294, 1.46], [7.259, 10.435, 0.827]], "In": [[3.12, 5.689, 3.375], [6.551, 6.646, 7.018], [5.279, 7.501, 10.361], [9.714, 0.572, 9.811], [5.691, 4.762, 0.847], [1.982, 2.028, 4.47], [2.018, 9.659, 7.404], [4.307, 1.032, 7.354]], "Mg": [[0.667, 3.34, 10.61], [1.442, 4.978, 5.874], [5.989, 6.984, 3.545], [0.813, 7.674, 4.411]], "O": [[6.218, 6.735, 1.24], [1.979, 4.564, 7.809], [6.023, 9.481, 10.531], [5.509, 2.711, 0.483], [2.303, 6.634, 5.227], [10.712, 8.994, 3.223], [9.5, 5.946, 1.69], [2.956, 4.041, 4.749], [3.456, 1.706, 2.961], [3.225, 9.983, 1.412], [8.458, 9.086, 1.137], [4.765, 1.063, 9.36], [5.218, 2.84, 6.418], [3.856, 9.108, 6.731], [10.429, 2.899, 1.127], [8.576, 10.292, 5.112], [5.53, 5.092, 4.12], [6.552, 2.206, 3.845], [3.685, 4.62, 1.631], [7.656, 5.016, 6.288], [3.256, 7.47, 0.046], [8.712, 7.575, 6.717], [6.085, 7.894, 5.416], [10.019, 5.059, 8.009], [4.696, 5.386, 9.923], [8.219, 0.862, 2.142], [3.415, 0.895, 5.498], [4.147, 7.564, 3.379], [1.554, 6.816, 2.551], [5.777, 0.418, 1.51], [2.139, 1.005, 7.836], [4.65, 5.705, 6.827], [2.695, 9.949, 9.477], [10.632, 6.062, 5.203], [7.668, 0.745, 10.291], [7.955, 7.142, 3.586], [10.671, 0.036, 0.645], [0.891, 7.898, 8.361], [9.062, 10.149, 8.302], [0.17, 8.136, 0.293], [10.646, 2.324, 9.094], [2.37, 2.485, 10.701], [0.026, 1.247, 3.92], [7.277, 3.884, 1.871], [7.243, 3.195, 8.864], [1.067, 5.27, 10.516], [0.701, 3.089, 5.822], [6.5, 7.718, 8.709], [0.501, 9.293, 5.987], [5.62, 10.531, 4.152], [9.09, 3.95, 3.891], [8.721, 2.209, 6.612], [6.336, 10.828, 7.255]], "Zn": [[7.042, 3.208, 6.891], [1.154, 2.674, 7.661], [3.872, 7.63, 5.504], [9.466, 5.891, 3.67], [4.881, 1.583, 4.467], [10.191, 1.311, 2.092], [4.324, 10.665, 2.737], [2.367, 0.903, 9.8], [2.917, 8.19, 1.928], [9.868, 2.652, 5.068], [1.692, 8.49, 10.175], [2.9, 5.539, 0.088], [0.348, 6.393, 1.07], [8.092, 8.415, 4.999], [7.432, 0.307, 3.86], [7.185, 4.096, 3.996], [8.249, 0.348, 6.813], [6.94, 9.642, 8.744], [3.708, 5.018, 8.363], [10.151, 8.663, 7.502], [0.73, 5.959, 8.7], [5.486, 9.719, 5.866], [8.084, 7.26, 1.568], [9.179, 4.035, 1.785], [3.501, 2.598, 1.286], [9.151, 3.354, 8.37], [4.323, 10.422, 10.759], [10.529, 10.355, 4.589]]}}, "structure_relaxed_by_dft": {"cubic_cell_side_angstrom": 10.883, "positions_angstrom": {"Ga": [[4.586, 4.359, 5.54], [6.669, 2.066, 1.952], [6.281, 1.971, 9.816], [9.328, 5.796, 6.474], [10.31, 9.274, 1.461], [7.244, 10.425, 0.832]], "In": [[3.135, 5.692, 3.368], [6.553, 6.628, 7.004], [5.266, 7.5, 10.341], [9.704, 0.566, 9.801], [5.682, 4.76, 0.849], [1.977, 2.035, 4.47], [2.007, 9.643, 7.395], [4.289, 0.991, 7.338]], "Mg": [[0.672, 3.332, 10.59], [1.446, 4.98, 5.866], [5.974, 6.989, 3.519], [0.827, 7.672, 4.424]], "O": [[6.201, 6.738, 1.242], [1.979, 4.553, 7.797], [6.01, 9.474, 10.514], [5.493, 2.709, 0.484], [2.325, 6.635, 5.234], [10.704, 8.976, 3.23], [9.486, 5.931, 1.669], [2.933, 4.039, 4.735], [3.454, 1.706, 2.972], [3.191, 9.981, 1.412], [8.446, 9.076, 1.152], [4.734, 1.065, 9.345], [5.182, 2.814, 6.403], [3.862, 9.135, 6.73], [10.45, 2.907, 1.147], [8.569, 10.277, 5.111], [5.497, 5.102, 4.095], [6.551, 2.226, 3.861], [3.683, 4.615, 1.632], [7.633, 4.983, 6.236], [3.247, 7.45, 0.043], [8.688, 7.547, 6.69], [6.061, 7.869, 5.406], [9.999, 5.044, 7.99], [4.702, 5.379, 9.912], [8.208, 0.874, 2.137], [3.391, 0.875, 5.486], [4.137, 7.584, 3.355], [1.542, 6.798, 2.563], [5.749, 0.416, 1.517], [2.109, 0.991, 7.818], [4.661, 5.688, 6.83], [2.692, 9.934, 9.463], [10.639, 6.055, 5.188], [7.665, 0.759, 10.282], [7.94, 7.119, 3.58], [10.673, 0.033, 0.643], [0.89, 7.885, 8.342], [9.044, 10.119, 8.303], [0.166, 8.112, 0.288], [10.628, 2.318, 9.092], [2.374, 2.485, 10.688], [0.028, 1.248, 3.924], [7.262, 3.894, 1.877], [7.22, 3.205, 8.837], [1.065, 5.252, 10.492], [0.693, 3.1, 5.812], [6.503, 7.693, 8.699], [0.499, 9.268, 5.975], [5.628, 10.526, 4.148], [9.09, 3.964, 3.884], [8.708, 2.201, 6.606], [6.328, 10.82, 7.26]], "Zn": [[7.012, 3.178, 6.863], [1.139, 2.669, 7.644], [3.894, 7.642, 5.496], [9.486, 5.9, 3.642], [4.877, 1.588, 4.478], [10.195, 1.305, 2.092], [4.303, 10.637, 2.753], [2.362, 0.905, 9.778], [2.883, 8.182, 1.913], [9.847, 2.653, 5.056], [1.693, 8.474, 10.16], [2.897, 5.514, 0.078], [0.36, 6.366, 1.066], [8.094, 8.407, 4.971], [7.437, 0.335, 3.872], [7.179, 4.127, 4.006], [8.24, 0.343, 6.812], [6.948, 9.611, 8.735], [3.715, 4.987, 8.353], [10.123, 8.628, 7.495], [0.725, 5.948, 8.684], [5.514, 9.703, 5.855], [8.071, 7.242, 1.552], [9.163, 4.015, 1.791], [3.504, 2.586, 1.295], [9.13, 3.348, 8.364], [4.314, 10.43, 10.76], [10.523, 10.346, 4.592]]}}, "run_times": ["r²SCAN response to a field in our DFT code, 4 runs (99 to 101 atoms): 27 to 29 s each on one H100."]}